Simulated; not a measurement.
{"formula": "BN", "space_group": "Fmm2", "property": "Pockels effect", "method": {"name": "r²SCAN perturbation theory for χ⁽²⁾, the Raman tensors and the Born charges, and r²SCAN+rVV10 finite displacements for the vibrations at Γ, in a clamped cell at 0 K and at low optical frequency", "program": "The DFT code, with our own scripts for combining those by Veithen, Gonze and Ghosez's formula", "known_error": "In our tests on ten bulk crystals with gaps over 1.5 eV in r²SCAN, a main entry was typically 16% from the measured one and 0.6 to 1.3 times it, but three or four times off against films of AlN and GaN, and other entries were rougher."}, "notes": ["r is in Voigt's notation, with x, y and z along a, b and c. Symmetry gives the entries that aren't listed, and all change sign in the inverted crystal.", "Each largest value is over all polarisations of the light and directions of the field. The field's sense, which isn't given, is the one that makes r positive, and its parts' signs follow that.", "A field E changes the refractive index n by −n³rE/2.", "The remaining notes are on the crystal's structure and ground state.", "The gap in r²SCAN+rVV10 is typically 20 to 30% too narrow, by our tests."], "caution": "The crystal's structure or ground state is in some doubt; see the notes after the results.", "structure": {"cell": {"a": 2.502, "b": 6.586, "c": 4.327}, "sites": [["B", "4a", 0, 0, 0], ["N", "4a", 0, 0, 0.3335]], "relaxed_in": "r²SCAN+rVV10", "starting_structure": "a calculated one from the Materials Project"}, "values": {"largest_r_pm_per_V": 4.2, "largest_n3r_pm_per_V": 39.9, "largest_n3r_over_the_permittivity_along_the_field_pm_per_V": 6.39, "of_the_largest_r": {"light_polarised": "along c", "field": "along c", "electrons_part_pm_per_V": 2.9, "ions_part_pm_per_V": 1.3, "clamped_permittivity_along_the_field": 6.25, "vibrations_that_give_most": [{"frequency_cm-1": 1372, "part_pm_per_V": 1.3, "kinetic_energy": "56% on B and 44% on N"}]}, "r_pm_per_V": {"r33": -4.2, "r13": 4.13, "r51": 4.11, "r23": 1.27, "r42": 0.74}, "electrons_parts_pm_per_V": {"r33": -2.9, "r13": 2.89, "r51": 2.87, "r23": 1.02, "r42": 0.59}, "ions_parts_pm_per_V": {"r33": -1.3, "r13": 1.25, "r51": 1.24, "r23": 0.25, "r42": 0.14}, "refractive_indices_for_light_polarised": {"along a": 2.11, "along b": 1.617, "along c": 2.117}}, "measured": ["Measured on BN (hexagonal (h-BN), P63/mmc): refractive index 2.1 (in the basal plane).", "Measured on BN (P63/mmc): refractive index 1.5333 (single crystal, at 1000 nm, along c, imaging spectroscopic ellipsometry).", "Measured on BN (hexagonal, P63/mmc): refractive index 2.2 (in the basal plane, nominally at 540-590 nm).", "Measured on BN (phase not stated): refractive index 2.05 (along c, at 540-3540 GHz)."], "ground_state": {"method": "r²SCAN+rVV10", "program": "dft", "energy_above_hull_meV_per_atom": 0, "magnetic_order": "none"}, "notes_on_the_results": {"notes": ["The electrons' response keeps r²SCAN's own gap, which is about 4.4 eV on its k-mesh, though a mesh can miss the band edges. The cell is clamped, as above its acoustic resonances, so the part that a piezoelectric strain adds is left out.", "The product n³r is largest for about the same light and field as r.", "The ratio of n³r to the clamped permittivity along the field is largest for about the same light and field as r.", "The remaining notes are on the crystal's structure and ground state.", "In a separate calculation of its elastic constants at 0 K, a strain lowered the structure's energy, so it came out mechanically unstable. These values are for it undistorted."]}, "run_times": {"this_property": ["r²SCAN DFPT Raman tensors and χ⁽²⁾ with their ground state (2 atoms, 7×7×7 k-mesh, 16×16×16 k-mesh for the field's response in a reduced basis): 1.8 min on 16 vCPUs (AMD EPYC).", "r²SCAN+rVV10 finite-difference Γ-point phonons with their ground state (2 atoms, 480 k-points): 31 s on 4 vCPUs (AMD EPYC).", "r²SCAN DFPT permittivity and Born charges with their ground state (2 atoms, 480 k-points, 2,240-point k-mesh for the field's response in a reduced basis): 49 s on 4 vCPUs (AMD EPYC).", "Together these used 35 vCPU-minutes."]}}